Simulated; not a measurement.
{"formula": "SrPt4Si4", "space_group": "I4/m", "property": "Bader charges", "method": {"name": "r²SCAN, with Bader's analysis of the density", "program": "our DFT code", "known_error": "In our tests on over 100 crystals, our DFT code's and VASP's mean charges of an element differed by 0.01 e in the median, and by about 0.3 e at most, in perchlorates, where our DFT code's match a calculation with all the electrons."}, "notes": ["A Bader charge is not an oxidation state: in a salt it's usually smaller, and in an alloy it also counts how the atoms share the space.", "Our own script averages the atoms' charges, and gives any maximum of the density on a bond between two like atoms of a non-metal or metalloid to those atoms.", "Electrons between the atoms, as in an electride, count as an atom's unless the density has a maximum there.", "The values leave out spin–orbit coupling."], "values": {"mean_charges_e": {"Sr": 1.49, "Pt": -1.58, "Si": 1.21}, "mean_basin_volumes_Å3": {"Sr": 19.7, "Pt": 25.2, "Si": 10.5}}, "structure": {"cell": {"a": 8.377, "c": 4.63}, "sites": [["Sr", "2a", 0, 0, 0], ["Pt", "8h", 0.1848, 0.3345, 0], ["Si", "8h", 0.1154, 0.6148, 0]], "relaxed_in": "r²SCAN", "starting_structure": "a calculated one from the Alexandria database"}, "ground_state": {"method": "r²SCAN", "program": "our DFT code", "energy_above_hull_meV_per_atom": 0, "magnetic_order": "none"}, "run_times": {"this_property": ["Our DFT code, r²SCAN single point with Bader charges (9 atoms, 648 k-points): 29 s on 4 vCPUs (AMD EPYC)."]}}